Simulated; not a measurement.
{"formula": "TlCuTcF6", "space_group": "P312", "property": "band gap", "method": {"name": "HSE06, without phonons or spin–orbit coupling", "program": "dft", "known_error": "In our one test on a magnet of a 4d or 5d metal HSE06's gap was about 2 eV wider than the measured one, and in 44 magnetic insulators of 3d metals it missed by 0.7 eV on average."}, "notes": ["Spin–orbit coupling, which is left out, may change this gap.", "The remaining notes are on the crystal's structure and ground state.", "r²SCAN can choose the wrong magnetic order, or give one to a crystal that really has none."], "caution": "The crystal's structure or ground state is in some doubt; see the notes after the results.", "values": {"band_gap_eV": 1.85, "gap_type": "direct", "valence_top_at": "A", "conduction_bottom_at": "A", "least_direct_gap_eV": 1.85, "band_gap_with_spin_orbit_eV": null}, "structure": {"cell": {"a": 5.596, "c": 5.865}, "sites": [["Tl", "1a", 0, 0, 0], ["Cu", "1d", "1/3", "2/3", 0.5], ["Tc", "1f", "2/3", "1/3", 0.5], ["F", "6l", 0.386, 0.0328, 0.6845]], "relaxed_in": "r²SCAN", "starting_structure": "a calculated one from the Alexandria database"}, "ground_state": {"method": "r²SCAN", "program": "dft", "energy_above_hull_meV_per_atom": 98, "band_gap_eV": 0.44, "band_gap_with_spin_orbit_eV": 0.43, "magnetic_order": "ferromagnetic", "kind_of_order_is_decided_in_this_method": false}, "notes_on_the_results": {"notes": ["Both edges belong to the minority spin.", "The conduction bands are as low at Γ, to within 0.01 eV.", "HSE06 with spin–orbit coupling isn't set up here for magnets. The change that the coupling makes in r²SCAN would leave a gap of 1.83 eV, but what it does to this partly filled shell there needn't hold in HSE06.", "The remaining notes are on the crystal's structure and ground state.", "The magnetic order is undecided, since the lowest states are too close to rank with confidence."]}, "run_times": {"this_property": ["HSE06 single point (9 atoms, 4×4×4 k-mesh, spin-polarised): 46 s on 16 vCPUs (Intel Xeon)."]}}